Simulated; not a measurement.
{"fragment": "CH3C(CH2)CCH", "formula": "C5H6", "face": "CsCl-type RuSi(110)", "about": "Part of a network of reactions for the thermal atomic layer deposition of RuSi on itself. The slab was cut from the crystal at rev-vdW-DF2's lattice (a = 2.931 Å), and is 6.3 Å thick, with its lowest 50% of atoms held and Ru and Si outermost. In rev-vdW-DF2 it had the lowest surface energy of 8 endings of 5 low-index faces that aren't polar, each in its smallest cell, at chemical potentials midway between those of the film's equilibria with its two neighbouring solids. In rev-vdW-DF2's tests of this slab with Cl, CO and an adatom, a finer k-mesh than the energies' moved an energy of adsorption by up to 0.03 eV (1.5%), a wider cell (where the site was the same) by 0.02 eV (1.1%), and more held layers by 0.04 eV (2.2%), where the percentages are of those energies' mean size. The film is taken to be this form of the crystal, though it may grow in another, or be amorphous.", "method": "Plane-wave PAW DFT. rev-vdW-DF2 made the structures and vibrations, from starts that learned potentials proposed, and r²SCAN+rVV10, optB88-vdW and RPBE are single points on those structures. optB88-vdW is close kin to rev-vdW-DF2, so their agreement shows little, and RPBE has no dispersion, so it binds large fragments too weakly. A star marks what is adsorbed. Each fragment is alone in its cell on a clean face, where a film that grows is crowded and rough. Energies are electronic, with no zero-point energy unless they say so. The slab is Ru32Si32, with its lowest 32 atoms held, in a cell of 0.97 nm² by 25 Å, with a dipole correction. Its k-mesh is 2×2 shifted for structures and 3×3 for energies, which are extrapolated from a Gaussian smearing of 0.2 eV. Each energy had a search for lower electronic states. rev-vdW-DF2's also tested for a magnet, and the other methods have spin only where it found one. Free molecules and solids were relaxed in rev-vdW-DF2 too, in cells and meshes of their own, and each method has one cutoff for them and the slab. Atoms count as bonded within 1.22 times the sum of their covalent radii plus 0.1 Å, and hollows of different stacking aren't told apart. Wavenumbers are with the slab held still, so by the reduced mass the stretch of a bond to one of its atoms is too low, by up to about half where that atom is much the lighter.", "search": "The learned potential PET-MAD relaxed 112 starts, which were made by docking it at random sites. It then tried 96 changes to the lowest. Another learned potential relaxed 144 more starts. DFT relaxed 5 of the proposed structures.", "known_errors": ["Against 9 binding energies of H, O and small molecules on Ru, Rh and Ir, derived from measurements, the mean absolute error was 0.33 eV (29% of the mean size) in rev-vdW-DF2, 0.49 (43%) in r²SCAN+rVV10, 0.33 (29%) in optB88-vdW and 0.29 (25%) in RPBE. In rev-vdW-DF2, all of them were too strong. RPBE's error is mostly that of NH₃ and two alkanes, which it binds too weakly or not at all. In rev-vdW-DF2, 7 differences between them of over 0.2 eV (0.61 on average) were 25% off, and 100% had the right sign. So rev-vdW-DF2 missed our pass mark (0.2 eV and 25%, with differences under 50% off and 85% right in sign). Trends between faces are barely tested. No measured case had a halogen, a precursor or a large ligand, or was on Mo or a compound.", "A random 75 early fragments were searched again, about three times as hard and from another seed. In rev-vdW-DF2 that found a state over 0.1 eV lower (3% of a mean formation energy) in 6 of them, by at most 0.8 eV. The larger ones among them had had about 50 to 65 starts on PET-MAD, where later ones have 112."], "first_starts_that_became_something_else_on_PET-MAD": {"cyclo[C(CH)C(CH3)CH2]*": 2}, "adsorption_energy_eV": {"reaction": "CH3C(CH2)CCH(g) → CH3C(CH2)CCH*", "rev-vdW-DF2": -2.48, "r²SCAN+rVV10": -2.71, "optB88-vdW": -2.35, "RPBE": -0.98, "range": "1.73 eV, 81% of their mean size (0.36 eV without RPBE)", "signs": "agree"}, "formation_energy_eV": {"reaction": "5 CH4(g) → CH3C(CH2)CCH* + 7 H2(g)", "rev-vdW-DF2": 4.9, "r²SCAN+rVV10": 5.48, "optB88-vdW": 4.94, "RPBE": 6.79, "range": "1.89 eV, 34% of their mean size (0.58 eV without RPBE)", "signs": "agree"}, "desorption": {"about": "Whole, by detailed balance with an ideal gas, assuming that every collision sticks with no barrier, on 15 sites a nm². It may react sooner. The adsorbate's atoms vibrate harmonically on a rigid slab, with imaginary modes and those under 50 cm⁻¹ raised to that, which understates the entropy of what is loosely bound.", "°C": [200, 300, 400], "rev-vdW-DF2_zero_point_change_on_adsorbing_eV": 0.08, "free_energy_of_adsorption_at_10_Pa_eV": {"rev-vdW-DF2": [-0.92, -0.6, -0.28], "r²SCAN+rVV10": [-1.15, -0.83, -0.51], "optB88-vdW": [-0.78, -0.47, -0.15], "RPBE": [0.58, 0.9, 1.22]}, "log10_rate_constant_per_s": {"rev-vdW-DF2": [-5.8, -1.3, 1.8], "r²SCAN+rVV10": [-8.2, -3.3, 0.1], "optB88-vdW": [-4.4, -0.1, 2.8], "RPBE": [10.2, 11.9, 13.1], "range": [18.4, 15.2, 13.0], "range_without_RPBE": [3.8, 3.2, 2.7]}}, "in_rev-vdW-DF2": {"bonded": "C to 1 Ru and 1 Si (×2); C to 1 Ru (×2)", "bonds_to_the_slab_Å": {"C1–Si(s)": [1.9], "C1–Ru(s)": [2.22], "C3–Si(s)": [1.9], "C3–Ru(s)": [2.24], "C4–Ru(s)": [2.34], "C5–Ru(s)": [2.28]}, "own_bonds_Å": {"C1–C3": 1.42, "C3–C4": 1.47, "C4–C5": 1.41, "C4–C8": 1.51}, "bader_charge_e": -1.56, "bader_charges_e": {"C1": -0.79, "C3": -0.75, "C4": -0.06, "C5": -0.15, "C8": 0.02}, "work_function_eV": {"clean": 5.14, "with_it": 4.38}, "d_band_centre_of_the_bonded_atoms_when_clean_eV": -1.33, "largest_move_of_a_slab_atom_Å": 0.28, "wavenumbers_cm-1": "119 151 215 232 276 298 358 389 455 514 567 639 756 775 842 923 968 998 1008 1105 1195 1288 1338 1353 1422 1434 1453 2925 2986 2990 3024 3037 3088", "poses_and_their_eV_above_it_on_the_structures_mesh": [["C to 1 Ru and 1 Si (×2); C to 1 Ru (×2)", 0.0], ["C to 1 Ru and 1 Si (×2); C to 1 Ru (×2)", 0.25], ["C to 2 Ru and 1 Si (×2)", 0.62], ["C to 1 Ru and 1 Si (×2); C to 1 Ru (×2)", 0.65]], "structure_Å": "C1 0.00 0.00 1.54; H2 0.09 -0.66 2.41; C3 0.84 1.14 1.37; C4 2.08 1.44 2.09; C5 2.53 2.78 2.15; H6 1.79 3.59 2.13; H7 3.41 3.01 2.76; C8 2.69 0.43 3.03; H9 2.58 -0.60 2.67; H10 3.76 0.63 3.19; H11 2.18 0.51 4.01; Si(s) -1.32 -0.21 0.19; Ru(s) 1.38 -0.42 -0.14; Si(s) 0.21 2.28 -0.01; Ru(s) 3.10 2.04 0.07"}, "run_times": ["a search for a fragment's poses with the learned potential PET-MAD (75 atoms): 474 s on 16 vCPUs (AMD EPYC).", "relaxations with a learned potential, and not DFT (75 atoms): 20 s on one shared H100.", "rev-vdW-DF2 relaxation of a slab, 6 runs (64 to 75 atoms): 22 to 271 s each on 16 vCPUs (AMD EPYC).", "rev-vdW-DF2 single point on a slab, with a search for lower electronic states, 3 runs (64 to 75 atoms): 13 to 200 s each on 16 vCPUs (AMD EPYC).", "r²SCAN+rVV10 single point on a slab, with a search for lower electronic states, 2 runs (64 to 75 atoms): 79 to 148 s each on 16 vCPUs (AMD EPYC, Intel Xeon).", "optB88-vdW single point on a slab, with a search for lower electronic states, 2 runs (64 to 75 atoms): 22 to 96 s each on 16 vCPUs (AMD EPYC, Intel Xeon).", "RPBE single point on a slab, with a search for lower electronic states, 2 runs (64 to 75 atoms): 19 to 25 s each on 16 vCPUs (AMD EPYC).", "rev-vdW-DF2 force constants of an adsorbate by finite differences in the DFT code, 2 runs (75 atoms): 416 to 1,067 s each on 16 vCPUs (AMD EPYC, Intel Xeon)."]}